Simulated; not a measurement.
{"property": "adsorption energy", "adsorbate": "TaCl5", "adsorbate_name": "tantalum pentachloride", "adsorbate_formula": "Cl5Ta", "surface": "Ru(0001), with a quarter layer of O in hcp hollows (2×2)", "series": ["Adsorption of compounds of Ta on Ru(0001), with a quarter layer of O in hcp hollows (2×2), changing the ligands", "Adsorption of the compounds MCl5 on Ru(0001), with a quarter layer of O in hcp hollows (2×2), changing the central atom M", "Adsorption of TaCl5 on metals with adsorbed O, changing the metal, with its usual cover of O", "Adsorption of TaCl5 on the metals, nitrides and oxides that meet in selective deposition, changing the surface", "Adsorption of TaCl5 on Ru(0001), changing how the surface is ended"], "definition": "The energy of the slab with one adsorbate, less those of the relaxed clean slab and the free adsorbate, so that a negative one means binding. It has no zero-point, thermal or spin–orbit term.", "method": "Plane-wave PAW DFT, with a dipole correction and Gaussian smearing of 0.2 eV, extrapolated to none. r²SCAN+rVV10 relaxed the slabs at a cutoff of 570 eV with a shifted 2×2 mesh, and their energies are single points with a shifted 3×3 mesh. rev-vdW-DF2 and vdW-DF2 each relaxed the lowest structure and its references again, with no search of its own (so a looser form may be lower in it) and with the slab scaled to its own lattice, at 510 eV (570 for vdW-DF2). The free adsorbate is in a box, at Γ with 0.01 eV of smearing. The DFT code's cutoffs are the middle of a smooth edge, and its single points have its search for lower electronic states. The slab's runs have no spin.", "slab": "The slab was cut from the bulk crystal, with 4 atomic layers. The lowest 2 are held at the bulk's places. Its cell has 64 Ru and 4 O, and one adsorbate on one side, which is 0.99 per nm².", "search": "The learned potential PET-MAD with D3 and another learned potential proposed poses from 208 starts and 48 further moves. DFT took a few steps in 10 trials, and went on to relax 4. The search was for the whole molecule, and didn't look for its reactions, whose products may lie much lower. Starts were put in contact, so a barrier may lie between the gas and a structure here.", "known_errors": "This sort of face wasn't checked against measurements. On others r²SCAN+rVV10 mostly bound small adsorbates too strongly, with mean errors of 23% for atoms, radicals and CO on bare metals, 31% for other molecules there and 41% on bare conducting compounds. Against the RPA on its own structures, on Cu, Ru, Mo and TiN, r²SCAN+rVV10 bound molecules more strongly by 0.42 eV on average (44%, in 38 cases), and atoms and radicals by 0.45 eV (12%, in 17). rev-vdW-DF2 did so by 21% and 13%. In 70 random cases, two searches that were at least as thorough as this one differed by over 0.05 eV in five (by up to 1.2 eV, or about 50%), and in a sixth only one of them found a minimum with the molecule whole. So a lower structure is missed in a few per cent or more. In 25 cases, 1.3 to 2 times the area moved the energy by 0.02 eV on average (1%), and 0.19 at most. On ten metallic faces two more held layers moved CO's and O's energies by 0.06 eV on average (2%), and by 0.13 at most.", "adsorption_energy_eV": {"r²SCAN+rVV10": -3.1, "rev-vdW-DF2": -2.67, "vdW-DF2": -1.66}, "agreement": "The 3 functionals agree on the sign. They span 1.44 eV, or 46% of r²SCAN+rVV10's value.", "log10_of_the_desorption_rate_per_s": {"about": "Only an estimate, which takes the binding energy for the barrier. Its prefactor of 1e16 per second is assumed, and could be off by two or three powers of ten. Each 0.1 eV of error in the energy is about another, and r²SCAN+rVV10 mostly binds too strongly, so the true rate is probably higher, and may lie outside the range. A reaction may come first.", "150 °C": {"r²SCAN+rVV10": -21, "range_over_the_functionals": [-21, -4]}, "300 °C": {"r²SCAN+rVV10": -11, "range_over_the_functionals": [-11, 1]}}, "in_r²SCAN+rVV10": {"geometry": {"about": "A bond here is a distance within 0.4 Å of the sum of two covalent radii, or 0.3 Å with H.", "binding": "Its Ta is bonded to 1 O of the surface; 1 of its Cl is bonded to 2 Ru of the surface; 2 of its Cl are each bonded to 1 Ru of the surface.", "bonds_to_the_surface": {"adsorbate Ta (which had bonds to 5 Cl) to surface O (which had bonds to 3 Ru)": {"ang": [2.01], "bond_index_ICOBI": [0.64]}, "adsorbate Cl (which had bonds to 1 Ta) to surface Ru (which had 1 O among its neighbours)": {"ang": [2.48, 2.49], "bond_index_ICOBI": [0.25, 0.25]}, "adsorbate Cl (which had bonds to 1 Ta) to surface Ru": {"ang": [2.49, 2.5], "bond_index_ICOBI": [0.27, 0.27]}}, "height_of_its_lowest_Cl_over_the_outermost_O_ang": 0.99, "its_most_changed_bonds_free_and_adsorbed_ang": {"Ta–Cl": [[2.267, 2.635], [2.319, 2.438], [2.319, 2.436], [2.267, 2.326]]}, "largest_move_in_the_slab_but_for_H_ang": {"O": 0.11}, "shortest_distance_to_its_periodic_images_ang": 5.97}, "parts_of_the_energy_eV": {"straining_the_slab": 0.33, "straining_the_adsorbate": 2.18, "between_its_periodic_images_without_the_slab": -0.02, "joining_the_two_in_those_shapes": -5.59}, "rVV10's_term_within_the_whole_eV": -0.93, "bader_charges_e": {"net_on_the_adsorbate's_atoms": -0.22, "at_its_closest_bonds_before_and_after": {"adsorbate Ta (which had bonds to 5 Cl)": [2.56, 2.44], "surface O (which had bonds to 3 Ru)": [-0.93, -1.08], "surface Ru (which had 1 O among its neighbours)": [0.24, 0.35], "adsorbate Cl (which had bonds to 1 Ta)": [-0.5, -0.49]}}, "dipole_of_the_free_adsorbate_debye": 0.01, "work_function_clean_and_covered_eV": [5.29, 5.74], "d_band_centre_of_the_clean_site_from_the_fermi_level_eV": {"Ru": -1.81}, "vibrations": {"about": "Harmonic and unscaled. The slab is fixed but for atoms bonded to the adsorbate (unless 6.5 or more times as heavy as their partner), so some modes are partly the slab's. The zero-point change is with all of it fixed. The adsorbed list has only modes with over 12% of their kinetic energy on the adsorbate, so it may lack the Ta–O stretching against the surface, in which mostly the slab's lighter atom moves. Modes against the surface are rough, and those under 100 cm⁻¹ aren't listed.", "free_per_cm": [406, 405, 405, 365, 332, 188, 187, 167, 141, 141], "adsorbed_per_cm": [369, 343, 277, 272, 265, 259, 231, 229, 228, 205, 197, 175, 172, 170, 167, 163, 158, 131, 115, 108], "change_of_zero_point_energy_on_adsorption_eV": 0.02}, "other_relaxed_structures": [{"binding": "Its Ta is bonded to 1 O of the surface; 1 of its Cl is bonded to 1 Ru of the surface; 1 of its Cl is bonded to 2 Ru of the surface. Within the slab 1 Ru–O bond opened.", "closest_bonds": ["adsorbate Ta (which had bonds to 5 Cl) to surface O (which had bonds to 3 Ru), 1.86 Å", "adsorbate Cl (which had bonds to 1 Ta) to surface Ru, 2.46 Å"], "energy_from_the_same_zero_eV": -2.71}], "structure": {"about": "In Å, from the slab's nearest atom, with z along the outward normal.", "cell_ang": [[10.788, 0.0, 0.0], [-5.394, 9.343, 0.0], [0.0, 0.0, 28.0]], "adsorbate": ["Ta -1.16 -0.66 1.51", "Cl -3.37 -1.95 0.90", "Cl -2.08 -1.17 3.58", "Cl 0.57 0.32 2.69", "Cl -2.52 1.33 1.20", "Cl -0.12 -2.84 1.21"], "nearest_atoms_of_the_slab": ["O 0.00 0.00 0.00", "Ru -2.73 -3.06 -1.22", "Ru -4.02 -0.83 -1.23", "Ru -2.68 1.55 -1.28", "Ru -0.01 -3.09 -1.28", "Ru -1.38 -0.79 -1.29", "O -2.70 -4.76 -0.13", "O -5.47 0.05 -0.13", "Ru -5.43 -3.13 -1.33", "Ru 0.00 1.65 -1.28", "Ru 1.43 -0.82 -1.27", "O -2.69 4.68 -0.12", "Ru -1.27 3.85 -1.24", "Ru 2.69 -3.02 -1.25", "Ru -1.27 -5.51 -1.25", "Ru -5.41 1.66 -1.25", "Ru -4.13 3.85 -1.24"]}}, "as_the_other_functionals_relaxed_it": {"rev-vdW-DF2": {"lattice_longer_by_percent": 0.5, "bond_from_its_Ta_to_O_ang": 2.02}, "vdW-DF2": {"lattice_longer_by_percent": 3.6, "bond_from_its_Ta_to_O_ang": 2.03}}, "orbital_levels_from_the_vacuum_eV": {"about": "An empty level within 1.2 eV of the vacuum is left out.", "r²SCAN+rVV10": {"free_adsorbate": {"highest_filled": -8.12, "lowest_empty": -4.33}}}, "runs_below": "They are those on the slab with its adsorbate, and any that ran out of memory. The references' had like inputs, and are left out with their warnings. The first steps were stopped after six on purpose, which the DFT code can call a failure.", "run_times": ["relaxations with a learned potential, and not DFT (74 atoms): 18 s on one shared H100.", "search for poses with the learned potential PET-MAD-S 1.6.0 and D3 (74 atoms): 874 s on 16 vCPUs (Intel Xeon).", "r²SCAN+rVV10 first steps from several poses in the DFT code, 3 runs (74 atoms): 400 to 1,541 s each on 8 vCPUs (AMD EPYC, Intel Xeon).", "r²SCAN+rVV10 relaxation, 4 runs (74 atoms): 254 to 742 s each on 8 vCPUs (AMD EPYC, Intel Xeon).", "r²SCAN+rVV10 forces at displaced structures, for vibrations, in the DFT code (74 atoms): 7,345 s on 8 vCPUs (Intel Xeon).", "run in the DFT code that needed more memory: 1,280 s on 8 vCPUs (Intel Xeon).", "r²SCAN+rVV10 single point (74 atoms): 707 s on 16 vCPUs (Intel Xeon).", "r²SCAN+rVV10 single point (74 atoms): 410 s on 8 vCPUs (AMD EPYC).", "rev-vdW-DF2 relaxation (74 atoms): 191 s on 8 vCPUs (Intel Xeon).", "rev-vdW-DF2 single point (74 atoms): 131 s on 8 vCPUs (Intel Xeon).", "vdW-DF2 relaxation (74 atoms): 238 s on 8 vCPUs (Intel Xeon).", "vdW-DF2 single point (74 atoms): 112 s on 8 vCPUs (AMD EPYC)."]}